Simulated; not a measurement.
{"material": "amorphous Be₀.₅Lu₀.₅O₁.₀₇N₀.₁₂ on GaN", "family": "amorphous insulators on GaN and silicon carbide", "design": {"channel": "GaN", "host": "Lu", "guest": "Be", "share": 0.5, "nitrogen": 0.1}, "what": "one periodic stack of amorphous Be₀.₅Lu₀.₅O₁.₀₇N₀.₁₂ and GaN(0001), with two interfaces", "formula": "Be28Ga120Lu28H18N128O67", "method": "Quenched from the melt with the learned potential PET-MAD, and partly relaxed in r²SCAN with the channel's inner planes held. The barriers use this stack's line-up, HSE06 edges for the channel, and dielectric-dependent PBE0 edges for the vibrating glass. The channel is two mirrored halves, whose backs are capped with hydrogen and face each other across a gap.", "check_against_measurements": {"summary": "Barriers for holes were compared with 18 photoemission values from three groups, mostly of simple oxides on GaN. A change of insulator within one group's values was 0.63 eV off, against 1.03 eV for predicting no change, but among the metal oxides alone it was hardly better than predicting no change. Barriers for electrons failed the same check (1.6 eV off, no better than no change), and oxynitrides, the interface's own dipole and the other properties are unchecked.", "properties": {"barrier for holes": {"bar": "missed, with an error in a change of 0.63 eV, where 0.5 was allowed and predicting no change gives 1.03", "least_change_taken_as_resolved": "0.65 eV"}}, "failed": {"barrier for electrons": "an error in a change of 1.63 eV, against a bar of 0.50 and 1.60 for predicting no change"}}, "known_limit": "Against 12 measured cases on GaN and SiC, ten of this method's conduction edges were within about 0.8 eV, as often high as low. MgO's was about 3 eV too low, and that of an oxide of Al and Ti 1.5 eV too high. So a change in the barrier for electrons between insulators was no better than predicting none.", "caveats": ["By our own rule, a cell is partly crystallised if its cations' strongest Bragg peak is over half a perfect crystal's. Glassy ones have 0.15 to 0.4 of it, and some lie between.", "The hybrid's gaps of these glasses can miss those of real films by about 2 eV either way. Silica's is 9.9 eV against a measured 8.9 (Afanas'ev and Stesmans, 2000), and MgO's barriers on GaN are 2.3 eV for holes and 0.1 for electrons, against a measured 1.2 and 2.8 (Supardan and colleagues, 2019)."], "quench_ps": 13.8, "partly_crystallised": false, "strongest_bragg_peak_of_the_cations": 0.226, "barriers_ev": {"electrons": 1.756, "holes": 0.475}, "r2scan_gap_at_one_k_point_ev": 1.975, "largest_force_left_ev_angstrom": 0.242, "structure_from_learned_potential": {"lattice_angstrom": [[9.567, 5.524, 0.0], [-9.567, 5.524, 0.0], [0.0, 0.0, 44.547]], "sites_fractional": [["Ga", 0.9989, 0.5029, 0.629], ["Ga", 0.1749, 0.8433, 0.6318], ["Ga", 0.0098, 0.0034, 0.6279], ["Ga", 0.175, 0.3395, 0.6317], ["Ga", 0.3364, 0.6695, 0.6299], ["Ga", 0.3371, 0.1723, 0.6321], ["Ga", 0.5021, 0.5033, 0.6262], ["Ga", 0.6695, 0.8397, 0.6278], ["Ga", 0.4991, 0.0039, 0.6301], ["Ga", 0.6661, 0.3332, 0.628], ["Ga", 0.8359, 0.6683, 0.6257], ["Ga", 0.8349, 0.1623, 0.6301], ["N", 0.1691, 0.6698, 0.6166], ["N", 0.3365, 0.0063, 0.6147], ["N", 0.174, 0.176, 0.615], ["N", 0.3346, 0.5037, 0.6149], ["N", 0.5019, 0.838, 0.6158], ["N", 0.5026, 0.3372, 0.6145], ["N", 0.6691, 0.6726, 0.614], ["N", 0.8386, 0.0002, 0.615], ["N", 0.6704, 0.1653, 0.6155], ["N", 0.833, 0.4995, 0.614], ["N", 0.0054, 0.8339, 0.6146], ["N", 0.0026, 0.3343, 0.6178], ["Ga", 0.1671, 0.6679, 0.5721], ["Ga", 0.3334, 0.0009, 0.5717], ["Ga", 0.1688, 0.1688, 0.5717], ["Ga", 0.3324, 0.4999, 0.5712], ["Ga", 0.4997, 0.8341, 0.5715], ["Ga", 0.4994, 0.3325, 0.5711], ["Ga", 0.6669, 0.6675, 0.5704], ["Ga", 0.8345, 0.0002, 0.5711], ["Ga", 0.6669, 0.1657, 0.5716], ["Ga", 0.8331, 0.4993, 0.5705], ["Ga", 0.002, 0.834, 0.5711], ["Ga", 0.0008, 0.3331, 0.5724], ["N", 0.0, 0.5, 0.5572], ["N", 0.1667, 0.8333, 0.5572], ["N", 0.0, 0.0, 0.5572], ["N", 0.1667, 0.3333, 0.5572], ["N", 0.3333, 0.6667, 0.5572], ["N", 0.3333, 0.1667, 0.5572], ["N", 0.5, 0.5, 0.5572], ["N", 0.6667, 0.8333, 0.5572], ["N", 0.5, 0.0, 0.5572], ["N", 0.6667, 0.3333, 0.5572], ["N", 0.8333, 0.6667, 0.5572], ["N", 0.8333, 0.1667, 0.5572], ["Ga", 0.0, 0.5, 0.5132], ["Ga", 0.1667, 0.8333, 0.5132], ["Ga", 0.0, 0.0, 0.5132], ["Ga", 0.1667, 0.3333, 0.5132], ["Ga", 0.3333, 0.6667, 0.5132], ["Ga", 0.3333, 0.1667, 0.5132], ["Ga", 0.5, 0.5, 0.5132], ["Ga", 0.6667, 0.8333, 0.5132], ["Ga", 0.5, 0.0, 0.5132], ["Ga", 0.6667, 0.3333, 0.5132], ["Ga", 0.8333, 0.6667, 0.5132], ["Ga", 0.8333, 0.1667, 0.5132], ["N", 0.1667, 0.6667, 0.4989], ["N", 0.3333, 1.0, 0.4989], ["N", 0.1667, 0.1667, 0.4989], ["N", 0.3333, 0.5, 0.4989], ["N", 0.5, 0.8333, 0.4989], ["N", 0.5, 0.3333, 0.4989], ["N", 0.6667, 0.6667, 0.4989], ["N", 0.8333, 1.0, 0.4989], ["N", 0.6667, 0.1667, 0.4989], ["N", 0.8333, 0.5, 0.4989], ["N", 0.0, 0.8333, 0.4989], ["N", 1.0, 0.3333, 0.4989], ["Ga", 0.1667, 0.6667, 0.4549], ["Ga", 0.3333, 1.0, 0.4549], ["Ga", 0.1667, 0.1667, 0.4549], ["Ga", 0.3333, 0.5, 0.4549], ["Ga", 0.5, 0.8333, 0.4549], ["Ga", 0.5, 0.3333, 0.4549], ["Ga", 0.6667, 0.6667, 0.4549], ["Ga", 0.8333, 1.0, 0.4549], ["Ga", 0.6667, 0.1667, 0.4549], ["Ga", 0.8333, 0.5, 0.4549], ["Ga", 0.0, 0.8333, 0.4549], ["Ga", 1.0, 0.3333, 0.4549], ["N", 0.0, 0.5, 0.4406], ["N", 0.1667, 0.8333, 0.4406], ["N", 0.0, 0.0, 0.4406], ["N", 0.1667, 0.3333, 0.4406], ["N", 0.3333, 0.6667, 0.4406], ["N", 0.3333, 0.1667, 0.4406], ["N", 0.5, 0.5, 0.4406], ["N", 0.6667, 0.8333, 0.4406], ["N", 0.5, 0.0, 0.4406], ["N", 0.6667, 0.3333, 0.4406], ["N", 0.8333, 0.6667, 0.4406], ["N", 0.8333, 0.1667, 0.4406], ["Ga", 0.0, 0.5, 0.3966], ["Ga", 0.1667, 0.8333, 0.3966], ["Ga", 0.0, 0.0, 0.3966], ["Ga", 0.1667, 0.3333, 0.3966], ["Ga", 0.3333, 0.6667, 0.3966], ["Ga", 0.3333, 0.1667, 0.3966], ["Ga", 0.5, 0.5, 0.3966], ["Ga", 0.6667, 0.8333, 0.3966], ["Ga", 0.5, 0.0, 0.3966], ["Ga", 0.6667, 0.3333, 0.3966], ["Ga", 0.8333, 0.6667, 0.3966], ["Ga", 0.8333, 0.1667, 0.3966], ["N", 0.1667, 0.6667, 0.3823], ["N", 0.3333, 1.0, 0.3823], ["N", 0.1667, 0.1667, 0.3823], ["N", 0.3333, 0.5, 0.3823], ["N", 0.5, 0.8333, 0.3823], ["N", 0.5, 0.3333, 0.3823], ["N", 0.6667, 0.6667, 0.3823], ["N", 0.8333, 1.0, 0.3823], ["N", 0.6667, 0.1667, 0.3823], ["N", 0.8333, 0.5, 0.3823], ["N", 0.0, 0.8333, 0.3823], ["N", 1.0, 0.3333, 0.3823], ["H", 0.3333, 1.0, 0.3594], ["H", 0.1667, 0.1667, 0.3594], ["H", 0.3333, 0.5, 0.3594], ["H", 0.5, 0.8333, 0.3594], ["H", 0.6667, 0.6667, 0.3594], ["H", 0.6667, 0.1667, 0.3594], ["H", 0.8333, 0.5, 0.3594], ["H", 0.0, 0.8333, 0.3594], ["H", 1.0, 0.3333, 0.3594], ["Ga", 0.0005, 0.5032, 0.9995], ["Ga", 0.1649, 0.8381, 0.0033], ["Ga", 0.9958, 0.995, 0.0043], ["Ga", 0.1663, 0.3242, 0.0004], ["Ga", 0.3318, 0.6641, 0.0005], ["Ga", 0.3411, 0.1635, 0.0014], ["Ga", 0.4942, 0.4924, 0.9981], ["Ga", 0.6663, 0.831, 0.9972], ["Ga", 0.5047, 0.0007, 0.9999], ["Ga", 0.6671, 0.3332, 0.001], ["Ga", 0.8325, 0.667, 0.0006], ["Ga", 0.8345, 0.1693, 0.0], ["N", 0.166, 0.6685, 0.0144], ["N", 0.3385, 0.9982, 0.016], ["N", 0.1694, 0.161, 0.0147], ["N", 0.3307, 0.4958, 0.0136], ["N", 0.5015, 0.8315, 0.013], ["N", 0.5017, 0.334, 0.0153], ["N", 0.6616, 0.6624, 0.0131], ["N", 0.8291, 0.9994, 0.0145], ["N", 0.6682, 0.167, 0.0147], ["N", 0.8343, 0.5009, 0.014], ["N", 0.9954, 0.8288, 0.0169], ["N", 0.0041, 0.3366, 0.0137], ["Ga", 0.1666, 0.6665, 0.0584], ["Ga", 0.3348, 0.0002, 0.0591], ["Ga", 0.1678, 0.1665, 0.0587], ["Ga", 0.3337, 0.4995, 0.0579], ["Ga", 0.5008, 0.8334, 0.0576], ["Ga", 0.5006, 0.3342, 0.0586], ["Ga", 0.6654, 0.666, 0.0574], ["Ga", 0.8315, 0.9996, 0.0583], ["Ga", 0.6667, 0.1665, 0.0584], ["Ga", 0.8336, 0.5002, 0.0582], ["Ga", 0.9991, 0.832, 0.0598], ["Ga", 0.0007, 0.334, 0.058], ["N", 0.0, 0.5, 0.0727], ["N", 0.1667, 0.8333, 0.0727], ["N", 0.0, 0.0, 0.0727], ["N", 0.1667, 0.3333, 0.0727], ["N", 0.3333, 0.6667, 0.0727], ["N", 0.3333, 0.1667, 0.0727], ["N", 0.5, 0.5, 0.0727], ["N", 0.6667, 0.8333, 0.0727], ["N", 0.5, 0.0, 0.0727], ["N", 0.6667, 0.3333, 0.0727], ["N", 0.8333, 0.6667, 0.0727], ["N", 0.8333, 0.1667, 0.0727], ["Ga", 0.0, 0.5, 0.1166], ["Ga", 0.1667, 0.8333, 0.1166], ["Ga", 0.0, 0.0, 0.1166], ["Ga", 0.1667, 0.3333, 0.1166], ["Ga", 0.3333, 0.6667, 0.1166], ["Ga", 0.3333, 0.1667, 0.1166], ["Ga", 0.5, 0.5, 0.1166], ["Ga", 0.6667, 0.8333, 0.1166], ["Ga", 0.5, 0.0, 0.1166], ["Ga", 0.6667, 0.3333, 0.1166], ["Ga", 0.8333, 0.6667, 0.1166], ["Ga", 0.8333, 0.1667, 0.1166], ["N", 0.1667, 0.6667, 0.131], ["N", 0.3333, 1.0, 0.131], ["N", 0.1667, 0.1667, 0.131], ["N", 0.3333, 0.5, 0.131], ["N", 0.5, 0.8333, 0.131], ["N", 0.5, 0.3333, 0.131], ["N", 0.6667, 0.6667, 0.131], ["N", 0.8333, 1.0, 0.131], ["N", 0.6667, 0.1667, 0.131], ["N", 0.8333, 0.5, 0.131], ["N", 0.0, 0.8333, 0.131], ["N", 1.0, 0.3333, 0.131], ["Ga", 0.1667, 0.6667, 0.1749], ["Ga", 0.3333, 1.0, 0.1749], ["Ga", 0.1667, 0.1667, 0.1749], ["Ga", 0.3333, 0.5, 0.1749], ["Ga", 0.5, 0.8333, 0.1749], ["Ga", 0.5, 0.3333, 0.1749], ["Ga", 0.6667, 0.6667, 0.1749], ["Ga", 0.8333, 1.0, 0.1749], ["Ga", 0.6667, 0.1667, 0.1749], ["Ga", 0.8333, 0.5, 0.1749], ["Ga", 0.0, 0.8333, 0.1749], ["Ga", 1.0, 0.3333, 0.1749], ["N", 0.0, 0.5, 0.1893], ["N", 0.1667, 0.8333, 0.1893], ["N", 0.0, 0.0, 0.1893], ["N", 0.1667, 0.3333, 0.1893], ["N", 0.3333, 0.6667, 0.1893], ["N", 0.3333, 0.1667, 0.1893], ["N", 0.5, 0.5, 0.1893], ["N", 0.6667, 0.8333, 0.1893], ["N", 0.5, 0.0, 0.1893], ["N", 0.6667, 0.3333, 0.1893], ["N", 0.8333, 0.6667, 0.1893], ["N", 0.8333, 0.1667, 0.1893], ["Ga", 0.0, 0.5, 0.2332], ["Ga", 0.1667, 0.8333, 0.2332], ["Ga", 0.0, 0.0, 0.2332], ["Ga", 0.1667, 0.3333, 0.2332], ["Ga", 0.3333, 0.6667, 0.2332], ["Ga", 0.3333, 0.1667, 0.2332], ["Ga", 0.5, 0.5, 0.2332], ["Ga", 0.6667, 0.8333, 0.2332], ["Ga", 0.5, 0.0, 0.2332], ["Ga", 0.6667, 0.3333, 0.2332], ["Ga", 0.8333, 0.6667, 0.2332], ["Ga", 0.8333, 0.1667, 0.2332], ["N", 0.1667, 0.6667, 0.2476], ["N", 0.3333, 1.0, 0.2476], ["N", 0.1667, 0.1667, 0.2476], ["N", 0.3333, 0.5, 0.2476], ["N", 0.5, 0.8333, 0.2476], ["N", 0.5, 0.3333, 0.2476], ["N", 0.6667, 0.6667, 0.2476], ["N", 0.8333, 1.0, 0.2476], ["N", 0.6667, 0.1667, 0.2476], ["N", 0.8333, 0.5, 0.2476], ["N", 0.0, 0.8333, 0.2476], ["N", 1.0, 0.3333, 0.2476], ["H", 0.3333, 1.0, 0.2705], ["H", 0.1667, 0.1667, 0.2705], ["H", 0.3333, 0.5, 0.2705], ["H", 0.5, 0.8333, 0.2705], ["H", 0.6667, 0.6667, 0.2705], ["H", 0.6667, 0.1667, 0.2705], ["H", 0.8333, 0.5, 0.2705], ["H", 0.0, 0.8333, 0.2705], ["H", 1.0, 0.3333, 0.2705], ["O", 0.1496, 0.9079, 0.7922], ["O", 0.2864, 0.7956, 0.8272], ["O", 0.8165, 0.5375, 0.752], ["Lu", 0.5949, 0.2092, 0.8063], ["O", 0.55, 0.5246, 0.7796], ["Lu", 0.3077, 0.2639, 0.9314], ["O", 0.9787, 0.6265, 0.8627], ["Lu", 0.0191, 0.9862, 0.822], ["Lu", 0.7517, 0.0543, 0.7608], ["Lu", 0.4291, 0.0645, 0.8741], ["Be", 0.2431, 0.3223, 0.8068], ["O", 0.8448, 0.5113, 0.9147], ["O", 0.9791, 0.9649, 0.9631], ["O", 0.3546, 0.4485, 0.8255], ["O", 0.4742, 0.4581, 0.9567], ["O", 0.016, 0.2819, 0.9055], ["O", 0.608, 0.5956, 0.8952], ["Lu", 0.1631, 0.3615, 0.8688], ["N", 0.7189, 0.4469, 0.8113], ["Be", 0.6793, 0.6744, 0.6697], ["Lu", 0.9931, 0.7048, 0.6915], ["Lu", 0.2211, 0.5687, 0.8003], ["Be", 0.809, 0.8682, 0.7807], ["Be", 0.4663, 0.3807, 0.7605], ["O", 0.4601, 0.2299, 0.7715], ["O", 0.355, 0.67, 0.6717], ["N", 0.9045, 0.0331, 0.7887], ["Lu", 0.9337, 0.0929, 0.9309], ["Be", 0.7283, 0.7762, 0.8464], ["Be", 0.194, 0.3832, 0.7543], ["O", 0.8653, 0.9882, 0.7172], ["Lu", 0.6863, 0.6376, 0.7418], ["O", 0.4787, 0.0089, 0.6719], ["O", 0.0687, 0.3359, 0.7303], ["O", 0.8288, 0.1158, 0.6716], ["Lu", 0.2044, 0.6896, 0.8725], ["O", 0.8332, 0.6818, 0.9582], ["O", 0.1631, 0.2962, 0.9581], ["O", 0.912, 0.7783, 0.727], ["O", 0.8353, 0.3472, 0.8725], ["O", 0.2635, 0.5596, 0.7508], ["Be", 0.4936, 0.6755, 0.6837], ["O", 0.0027, 0.1705, 0.8428], ["O", 0.6922, 0.8287, 0.9558], ["O", 0.2244, 0.1765, 0.8103], ["O", 0.8538, 0.8694, 0.9128], ["O", 0.2433, 0.5495, 0.8968], ["Lu", 0.1863, 0.5401, 0.7032], ["Be", 0.8864, 0.5014, 0.8827], ["O", 0.662, 0.8111, 0.672], ["Lu", 0.7828, 0.2855, 0.9248], ["N", 0.136, 0.0481, 0.7213], ["O", 0.3121, 0.6585, 0.9591], ["O", 0.4445, 0.6903, 0.7978], ["Lu", 0.9323, 0.4177, 0.7472], ["O", 0.1671, 0.878, 0.9631], ["O", 0.1993, 0.3644, 0.6748], ["O", 0.6638, 0.3099, 0.669], ["Be", 0.7058, 0.5903, 0.8053], ["O", 0.6803, 0.8289, 0.7604], ["Lu", 0.0424, 0.1678, 0.6977], ["Lu", 0.1551, 0.4678, 0.9377], ["Be", 0.1115, 0.9659, 0.9485], ["O", 0.5611, 0.9842, 0.7839], ["Be", 0.3321, 0.8801, 0.6867], ["N", 0.3551, 0.1828, 0.674], ["O", 0.851, 0.1892, 0.9592], ["O", 0.6611, 0.0169, 0.7139], ["Lu", 0.3103, 0.8314, 0.9395], ["Be", 0.5147, 0.17, 0.9476], ["O", 0.9668, 0.5048, 0.6706], ["N", 0.1871, 0.8625, 0.6742], ["Lu", 0.6635, 0.5178, 0.9337], ["Be", 0.5686, 0.2587, 0.7418], ["Lu", 0.5081, 0.441, 0.8577], ["Be", 0.499, 0.1721, 0.6833], ["Be", 0.2129, 0.8857, 0.8226], ["O", 0.5146, 0.1452, 0.7177], ["O", 0.5248, 0.5467, 0.6679], ["O", 0.0035, 0.5148, 0.9568], ["O", 0.03, 0.5618, 0.7877], ["O", 0.8434, 0.2385, 0.8112], ["O", 0.0638, 0.619, 0.7258], ["Lu", 0.4618, 0.7597, 0.7496], ["Be", 0.8147, 0.3827, 0.6818], ["O", 0.5597, 0.4036, 0.73], ["O", 0.8292, 0.7388, 0.788], ["O", 0.3752, 0.1622, 0.9607], ["O", 0.1427, 0.0441, 0.9182], ["O", 0.5057, 0.0131, 0.9574], ["Lu", 0.513, 0.8727, 0.8249], ["Be", 0.9811, 0.6116, 0.9336], ["O", 0.3292, 0.3308, 0.8858], ["O", 0.6586, 0.3246, 0.9594], ["O", 0.1069, 0.7263, 0.9139], ["O", 0.8085, 0.6638, 0.6676], ["Be", 0.7476, 0.9574, 0.6934], ["O", 0.5864, 0.0775, 0.8442], ["Be", 0.4916, 0.5801, 0.8061], ["O", 0.8279, 0.3039, 0.7083], ["Be", 0.9707, 0.9362, 0.7231], ["O", 0.5073, 0.6411, 0.7173], ["O", 0.8834, 0.8324, 0.8517], ["O", 0.128, 0.3396, 0.79], ["Be", 0.5128, 0.0057, 0.711], ["O", 0.6261, 0.6358, 0.8298], ["O", 0.3815, 0.8534, 0.7181], ["Be", 0.2938, 0.1361, 0.8358], ["Lu", 0.6317, 0.8077, 0.9049], ["Lu", 0.7965, 0.1364, 0.8598], ["O", 0.4518, 0.2285, 0.8415], ["Lu", 0.3972, 0.3684, 0.6987], ["Be", 0.7567, 0.1579, 0.6964], ["Lu", 0.0055, 0.7249, 0.765], ["N", 0.5564, 0.1776, 0.9114], ["O", 0.7097, 0.2829, 0.763], ["O", 0.1274, 0.5041, 0.8427], ["Be", 0.5631, 0.0246, 0.9158], ["Be", 0.9632, 0.193, 0.8071], ["Be", 0.8351, 0.8255, 0.9482], ["Lu", 0.9129, 0.458, 0.8279], ["N", 0.4285, 0.8806, 0.8976], ["Be", 0.737, 0.4313, 0.7762], ["O", 0.725, 0.0544, 0.9074], ["Be", 0.1919, 0.0297, 0.6853], ["Lu", 0.0212, 0.851, 0.8865], ["N", 0.2034, 0.9769, 0.8515], ["Lu", 0.2415, 0.1094, 0.7633], ["O", 0.0511, 0.0207, 0.6674], ["O", 0.3063, 0.3313, 0.7493], ["O", 0.6681, 0.8725, 0.8564]]}, "structure_after_r2scan": {"lattice_angstrom": [[9.567, 5.524, 0.0], [-9.567, 5.524, 0.0], [0.0, 0.0, 44.547]], "sites_fractional": [["Ga", 0.9971, 0.5014, 0.6301], ["Ga", 0.1711, 0.8403, 0.6319], ["Ga", 0.0088, 0.0045, 0.6288], ["Ga", 0.1737, 0.339, 0.6312], ["Ga", 0.3345, 0.6685, 0.6293], ["Ga", 0.3364, 0.1707, 0.631], ["Ga", 0.4987, 0.5005, 0.6271], ["Ga", 0.6685, 0.8394, 0.6284], ["Ga", 0.4959, 0.0013, 0.6302], ["Ga", 0.6661, 0.3313, 0.629], ["Ga", 0.8355, 0.6675, 0.6265], ["Ga", 0.8297, 0.1591, 0.6291], ["N", 0.1662, 0.667, 0.6163], ["N", 0.3341, 0.0034, 0.6146], ["N", 0.1729, 0.1751, 0.6146], ["N", 0.3342, 0.503, 0.6145], ["N", 0.5017, 0.8375, 0.6156], ["N", 0.5041, 0.3374, 0.6149], ["N", 0.6672, 0.6709, 0.6148], ["N", 0.8372, 0.9984, 0.6147], ["N", 0.666, 0.1635, 0.6151], ["N", 0.8314, 0.4987, 0.6144], ["N", 0.0027, 0.8343, 0.6149], ["N", 0.9995, 0.3321, 0.6177], ["Ga", 0.1665, 0.6674, 0.5723], ["Ga", 0.3331, 0.0005, 0.5717], ["Ga", 0.1685, 0.1686, 0.5717], ["Ga", 0.3325, 0.4999, 0.5712], ["Ga", 0.5, 0.8345, 0.5716], ["Ga", 0.5, 0.3329, 0.5714], ["Ga", 0.6667, 0.6674, 0.5709], ["Ga", 0.8344, 0.9998, 0.5711], ["Ga", 0.666, 0.1657, 0.5715], ["Ga", 0.833, 0.4992, 0.571], ["Ga", 0.0016, 0.8343, 0.5715], ["Ga", 0.0006, 0.3333, 0.5725], ["N", 0.0, 0.5, 0.5572], ["N", 0.1667, 0.8333, 0.5572], ["N", 0.0, 0.0, 0.5572], ["N", 0.1667, 0.3333, 0.5572], ["N", 0.3333, 0.6667, 0.5572], ["N", 0.3333, 0.1667, 0.5572], ["N", 0.5, 0.5, 0.5572], ["N", 0.6667, 0.8333, 0.5572], ["N", 0.5, 0.0, 0.5572], ["N", 0.6667, 0.3333, 0.5572], ["N", 0.8333, 0.6667, 0.5572], ["N", 0.8333, 0.1667, 0.5572], ["Ga", 0.0, 0.5, 0.5132], ["Ga", 0.1667, 0.8333, 0.5132], ["Ga", 0.0, 0.0, 0.5132], ["Ga", 0.1667, 0.3333, 0.5132], ["Ga", 0.3333, 0.6667, 0.5132], ["Ga", 0.3333, 0.1667, 0.5132], ["Ga", 0.5, 0.5, 0.5132], ["Ga", 0.6667, 0.8333, 0.5132], ["Ga", 0.5, 0.0, 0.5132], ["Ga", 0.6667, 0.3333, 0.5132], ["Ga", 0.8333, 0.6667, 0.5132], ["Ga", 0.8333, 0.1667, 0.5132], ["N", 0.1667, 0.6667, 0.4989], ["N", 0.3333, 1.0, 0.4989], ["N", 0.1667, 0.1667, 0.4989], ["N", 0.3333, 0.5, 0.4989], ["N", 0.5, 0.8333, 0.4989], ["N", 0.5, 0.3333, 0.4989], ["N", 0.6667, 0.6667, 0.4989], ["N", 0.8333, 1.0, 0.4989], ["N", 0.6667, 0.1667, 0.4989], ["N", 0.8333, 0.5, 0.4989], ["N", 0.0, 0.8333, 0.4989], ["N", 1.0, 0.3333, 0.4989], ["Ga", 0.1667, 0.6667, 0.4549], ["Ga", 0.3333, 1.0, 0.4549], ["Ga", 0.1667, 0.1667, 0.4549], ["Ga", 0.3333, 0.5, 0.4549], ["Ga", 0.5, 0.8333, 0.4549], ["Ga", 0.5, 0.3333, 0.4549], ["Ga", 0.6667, 0.6667, 0.4549], ["Ga", 0.8333, 1.0, 0.4549], ["Ga", 0.6667, 0.1667, 0.4549], ["Ga", 0.8333, 0.5, 0.4549], ["Ga", 0.0, 0.8333, 0.4549], ["Ga", 1.0, 0.3333, 0.4549], ["N", 0.0, 0.5, 0.4406], ["N", 0.1667, 0.8333, 0.4406], ["N", 0.0, 0.0, 0.4406], ["N", 0.1667, 0.3333, 0.4406], ["N", 0.3333, 0.6667, 0.4406], ["N", 0.3333, 0.1667, 0.4406], ["N", 0.5, 0.5, 0.4406], ["N", 0.6667, 0.8333, 0.4406], ["N", 0.5, 0.0, 0.4406], ["N", 0.6667, 0.3333, 0.4406], ["N", 0.8333, 0.6667, 0.4406], ["N", 0.8333, 0.1667, 0.4406], ["Ga", 0.0, 0.5, 0.3966], ["Ga", 0.1667, 0.8333, 0.3966], ["Ga", 0.0, 0.0, 0.3966], ["Ga", 0.1667, 0.3333, 0.3966], ["Ga", 0.3333, 0.6667, 0.3966], ["Ga", 0.3333, 0.1667, 0.3966], ["Ga", 0.5, 0.5, 0.3966], ["Ga", 0.6667, 0.8333, 0.3966], ["Ga", 0.5, 0.0, 0.3966], ["Ga", 0.6667, 0.3333, 0.3966], ["Ga", 0.8333, 0.6667, 0.3966], ["Ga", 0.8333, 0.1667, 0.3966], ["N", 0.1667, 0.6667, 0.3823], ["N", 0.3333, 1.0, 0.3823], ["N", 0.1667, 0.1667, 0.3823], ["N", 0.3333, 0.5, 0.3823], ["N", 0.5, 0.8333, 0.3823], ["N", 0.5, 0.3333, 0.3823], ["N", 0.6667, 0.6667, 0.3823], ["N", 0.8333, 1.0, 0.3823], ["N", 0.6667, 0.1667, 0.3823], ["N", 0.8333, 0.5, 0.3823], ["N", 0.0, 0.8333, 0.3823], ["N", 1.0, 0.3333, 0.3823], ["H", 0.3333, 1.0, 0.3594], ["H", 0.1667, 0.1667, 0.3594], ["H", 0.3333, 0.5, 0.3594], ["H", 0.5, 0.8333, 0.3594], ["H", 0.6667, 0.6667, 0.3594], ["H", 0.6667, 0.1667, 0.3594], ["H", 0.8333, 0.5, 0.3594], ["H", 0.0, 0.8333, 0.3594], ["H", 1.0, 0.3333, 0.3594], ["Ga", 0.9987, 0.5028, 0.9996], ["Ga", 0.1632, 0.8386, 0.0031], ["Ga", 0.9936, 0.9951, 0.0041], ["Ga", 0.1651, 0.3248, 0.0002], ["Ga", 0.3298, 0.6636, 0.0004], ["Ga", 0.3391, 0.1635, 0.0013], ["Ga", 0.4927, 0.4921, 0.9982], ["Ga", 0.6638, 0.8302, 0.9973], ["Ga", 0.5026, 0.0007, 0.0], ["Ga", 0.665, 0.3329, 0.0008], ["Ga", 0.8308, 0.6674, 0.0006], ["Ga", 0.8333, 0.1694, 0.9997], ["N", 0.1644, 0.6688, 0.0144], ["N", 0.3368, 0.9984, 0.0161], ["N", 0.1677, 0.1611, 0.0146], ["N", 0.3294, 0.4959, 0.0138], ["N", 0.4995, 0.831, 0.0132], ["N", 0.5, 0.3336, 0.0155], ["N", 0.6602, 0.6623, 0.0134], ["N", 0.8273, 0.9993, 0.0146], ["N", 0.6672, 0.1672, 0.0147], ["N", 0.8326, 0.5008, 0.014], ["N", 0.9937, 0.8291, 0.0169], ["N", 0.003, 0.3365, 0.0138], ["Ga", 0.1663, 0.6667, 0.0582], ["Ga", 0.3346, 0.0003, 0.059], ["Ga", 0.1677, 0.1665, 0.0586], ["Ga", 0.3335, 0.4995, 0.0579], ["Ga", 0.5006, 0.8334, 0.0575], ["Ga", 0.5004, 0.3341, 0.0585], ["Ga", 0.6652, 0.6661, 0.0574], ["Ga", 0.8311, 0.9997, 0.0582], ["Ga", 0.6666, 0.1667, 0.0583], ["Ga", 0.8334, 0.5003, 0.0581], ["Ga", 0.9989, 0.8321, 0.0597], ["Ga", 0.0006, 0.3341, 0.0579], ["N", 0.0, 0.5, 0.0727], ["N", 0.1667, 0.8333, 0.0727], ["N", 0.0, 0.0, 0.0727], ["N", 0.1667, 0.3333, 0.0727], ["N", 0.3333, 0.6667, 0.0727], ["N", 0.3333, 0.1667, 0.0727], ["N", 0.5, 0.5, 0.0727], ["N", 0.6667, 0.8333, 0.0727], ["N", 0.5, 0.0, 0.0727], ["N", 0.6667, 0.3333, 0.0727], ["N", 0.8333, 0.6667, 0.0727], ["N", 0.8333, 0.1667, 0.0727], ["Ga", 0.0, 0.5, 0.1166], ["Ga", 0.1667, 0.8333, 0.1166], ["Ga", 0.0, 0.0, 0.1166], ["Ga", 0.1667, 0.3333, 0.1166], ["Ga", 0.3333, 0.6667, 0.1166], ["Ga", 0.3333, 0.1667, 0.1166], ["Ga", 0.5, 0.5, 0.1166], ["Ga", 0.6667, 0.8333, 0.1166], ["Ga", 0.5, 0.0, 0.1166], ["Ga", 0.6667, 0.3333, 0.1166], ["Ga", 0.8333, 0.6667, 0.1166], ["Ga", 0.8333, 0.1667, 0.1166], ["N", 0.1667, 0.6667, 0.131], ["N", 0.3333, 1.0, 0.131], ["N", 0.1667, 0.1667, 0.131], ["N", 0.3333, 0.5, 0.131], ["N", 0.5, 0.8333, 0.131], ["N", 0.5, 0.3333, 0.131], ["N", 0.6667, 0.6667, 0.131], ["N", 0.8333, 1.0, 0.131], ["N", 0.6667, 0.1667, 0.131], ["N", 0.8333, 0.5, 0.131], ["N", 0.0, 0.8333, 0.131], ["N", 1.0, 0.3333, 0.131], ["Ga", 0.1667, 0.6667, 0.1749], ["Ga", 0.3333, 1.0, 0.1749], ["Ga", 0.1667, 0.1667, 0.1749], ["Ga", 0.3333, 0.5, 0.1749], ["Ga", 0.5, 0.8333, 0.1749], ["Ga", 0.5, 0.3333, 0.1749], ["Ga", 0.6667, 0.6667, 0.1749], ["Ga", 0.8333, 1.0, 0.1749], ["Ga", 0.6667, 0.1667, 0.1749], ["Ga", 0.8333, 0.5, 0.1749], ["Ga", 0.0, 0.8333, 0.1749], ["Ga", 1.0, 0.3333, 0.1749], ["N", 0.0, 0.5, 0.1893], ["N", 0.1667, 0.8333, 0.1893], ["N", 0.0, 0.0, 0.1893], ["N", 0.1667, 0.3333, 0.1893], ["N", 0.3333, 0.6667, 0.1893], ["N", 0.3333, 0.1667, 0.1893], ["N", 0.5, 0.5, 0.1893], ["N", 0.6667, 0.8333, 0.1893], ["N", 0.5, 0.0, 0.1893], ["N", 0.6667, 0.3333, 0.1893], ["N", 0.8333, 0.6667, 0.1893], ["N", 0.8333, 0.1667, 0.1893], ["Ga", 0.0, 0.5, 0.2332], ["Ga", 0.1667, 0.8333, 0.2332], ["Ga", 0.0, 0.0, 0.2332], ["Ga", 0.1667, 0.3333, 0.2332], ["Ga", 0.3333, 0.6667, 0.2332], ["Ga", 0.3333, 0.1667, 0.2332], ["Ga", 0.5, 0.5, 0.2332], ["Ga", 0.6667, 0.8333, 0.2332], ["Ga", 0.5, 0.0, 0.2332], ["Ga", 0.6667, 0.3333, 0.2332], ["Ga", 0.8333, 0.6667, 0.2332], ["Ga", 0.8333, 0.1667, 0.2332], ["N", 0.1667, 0.6667, 0.2476], ["N", 0.3333, 1.0, 0.2476], ["N", 0.1667, 0.1667, 0.2476], ["N", 0.3333, 0.5, 0.2476], ["N", 0.5, 0.8333, 0.2476], ["N", 0.5, 0.3333, 0.2476], ["N", 0.6667, 0.6667, 0.2476], ["N", 0.8333, 1.0, 0.2476], ["N", 0.6667, 0.1667, 0.2476], ["N", 0.8333, 0.5, 0.2476], ["N", 0.0, 0.8333, 0.2476], ["N", 1.0, 0.3333, 0.2476], ["H", 0.3333, 1.0, 0.2705], ["H", 0.1667, 0.1667, 0.2705], ["H", 0.3333, 0.5, 0.2705], ["H", 0.5, 0.8333, 0.2705], ["H", 0.6667, 0.6667, 0.2705], ["H", 0.6667, 0.1667, 0.2705], ["H", 0.8333, 0.5, 0.2705], ["H", 0.0, 0.8333, 0.2705], ["H", 1.0, 0.3333, 0.2705], ["O", 0.1508, 0.9117, 0.7921], ["O", 0.2816, 0.7965, 0.8279], ["O", 0.8129, 0.5441, 0.7489], ["Lu", 0.5971, 0.2158, 0.8057], ["O", 0.557, 0.5366, 0.7795], ["Lu", 0.303, 0.2623, 0.9309], ["O", 0.9722, 0.6298, 0.8636], ["Lu", 0.0121, 0.9928, 0.8221], ["Lu", 0.7528, 0.0614, 0.7595], ["Lu", 0.4231, 0.0669, 0.8739], ["Be", 0.2494, 0.3284, 0.8007], ["O", 0.8404, 0.5124, 0.9154], ["O", 0.9727, 0.9647, 0.9632], ["O", 0.3522, 0.4522, 0.824], ["O", 0.471, 0.4574, 0.9571], ["O", 0.0134, 0.2805, 0.9048], ["O", 0.6006, 0.5947, 0.8952], ["Lu", 0.1599, 0.3591, 0.8674], ["N", 0.7195, 0.4526, 0.8092], ["Be", 0.6732, 0.6684, 0.6688], ["Lu", 0.9881, 0.7015, 0.6932], ["Lu", 0.2222, 0.5777, 0.8032], ["Be", 0.809, 0.8736, 0.7792], ["Be", 0.4642, 0.3862, 0.7634], ["O", 0.4578, 0.2296, 0.7719], ["O", 0.36, 0.678, 0.6702], ["N", 0.9014, 0.0388, 0.7878], ["Lu", 0.9283, 0.0914, 0.93], ["Be", 0.7243, 0.7773, 0.8465], ["Be", 0.1919, 0.397, 0.7579], ["O", 0.8668, 0.0001, 0.7168], ["Lu", 0.6792, 0.6391, 0.7404], ["O", 0.4708, 0.0047, 0.672], ["O", 0.0901, 0.3608, 0.7302], ["O", 0.8061, 0.1046, 0.6697], ["Lu", 0.2013, 0.69, 0.8736], ["O", 0.8292, 0.6829, 0.9585], ["O", 0.161, 0.2975, 0.9581], ["O", 0.9413, 0.8106, 0.7279], ["O", 0.8296, 0.3497, 0.8732], ["O", 0.2678, 0.5745, 0.7557], ["Be", 0.4893, 0.6727, 0.6835], ["O", 0.9936, 0.1702, 0.8428], ["O", 0.6848, 0.8252, 0.9559], ["O", 0.2166, 0.1779, 0.811], ["O", 0.847, 0.8674, 0.9129], ["O", 0.2435, 0.5485, 0.8966], ["Lu", 0.2218, 0.5785, 0.7086], ["Be", 0.8804, 0.5031, 0.8833], ["O", 0.6594, 0.806, 0.6726], ["Lu", 0.7759, 0.2846, 0.9249], ["N", 0.1541, 0.1049, 0.7198], ["O", 0.3069, 0.6568, 0.9593], ["O", 0.4495, 0.699, 0.7998], ["Lu", 0.9379, 0.4233, 0.7474], ["O", 0.1628, 0.8787, 0.963], ["O", 0.1991, 0.3672, 0.6734], ["O", 0.6668, 0.2969, 0.6701], ["Be", 0.7024, 0.5946, 0.8042], ["O", 0.6824, 0.8312, 0.7581], ["Lu", 0.021, 0.1941, 0.6966], ["Lu", 0.1484, 0.4653, 0.9369], ["Be", 0.1046, 0.9648, 0.9487], ["O", 0.5598, 0.9833, 0.7831], ["Be", 0.3225, 0.8782, 0.6862], ["N", 0.3556, 0.1832, 0.6725], ["O", 0.8495, 0.1897, 0.9591], ["O", 0.6473, 0.0052, 0.7135], ["Lu", 0.3086, 0.8318, 0.9397], ["Be", 0.5091, 0.1678, 0.9478], ["O", 0.9574, 0.4992, 0.671], ["N", 0.1771, 0.8518, 0.6737], ["Lu", 0.6592, 0.5207, 0.9337], ["Be", 0.5598, 0.2586, 0.7417], ["Lu", 0.5029, 0.4411, 0.8568], ["Be", 0.4927, 0.1663, 0.6833], ["Be", 0.209, 0.8892, 0.8232], ["O", 0.509, 0.1414, 0.7178], ["O", 0.519, 0.5416, 0.669], ["O", 0.9982, 0.5127, 0.9571], ["O", 0.0271, 0.5651, 0.7883], ["O", 0.8357, 0.243, 0.8117], ["O", 0.0666, 0.6226, 0.7269], ["Lu", 0.4667, 0.7738, 0.7526], ["Be", 0.8185, 0.3724, 0.6831], ["O", 0.5387, 0.3997, 0.7306], ["O", 0.8278, 0.7449, 0.7878], ["O", 0.3704, 0.1626, 0.9607], ["O", 0.1365, 0.0446, 0.9186], ["O", 0.4992, 0.0128, 0.9582], ["Lu", 0.5102, 0.8794, 0.826], ["Be", 0.9774, 0.6103, 0.9341], ["O", 0.325, 0.328, 0.8851], ["O", 0.6537, 0.324, 0.9595], ["O", 0.1038, 0.7239, 0.9148], ["O", 0.8047, 0.6621, 0.6684], ["Be", 0.7409, 0.9528, 0.6939], ["O", 0.5842, 0.0839, 0.8442], ["Be", 0.4912, 0.5848, 0.8068], ["O", 0.8367, 0.287, 0.7087], ["Be", 0.9886, 0.9665, 0.7211], ["O", 0.4808, 0.6383, 0.7177], ["O", 0.8795, 0.8356, 0.8518], ["O", 0.1112, 0.3443, 0.7917], ["Be", 0.5017, 0.998, 0.7109], ["O", 0.6252, 0.6365, 0.8302], ["O", 0.3676, 0.8456, 0.7181], ["Be", 0.2883, 0.139, 0.836], ["Lu", 0.622, 0.8066, 0.9045], ["Lu", 0.7937, 0.1414, 0.8596], ["O", 0.4481, 0.2303, 0.8408], ["Lu", 0.3693, 0.3493, 0.6993], ["Be", 0.7329, 0.1465, 0.6948], ["Lu", 0.0, 0.728, 0.7668], ["N", 0.5493, 0.1746, 0.9118], ["O", 0.7091, 0.29, 0.761], ["O", 0.1194, 0.5052, 0.8443], ["Be", 0.5594, 0.0244, 0.9142], ["Be", 0.9626, 0.2039, 0.8068], ["Be", 0.8285, 0.8253, 0.9481], ["Lu", 0.9081, 0.4627, 0.8282], ["N", 0.4263, 0.8792, 0.8972], ["Be", 0.7368, 0.4368, 0.7739], ["O", 0.7207, 0.0551, 0.9072], ["Be", 0.1897, 0.0631, 0.6856], ["Lu", 0.0158, 0.8499, 0.886], ["N", 0.1984, 0.9792, 0.852], ["Lu", 0.2397, 0.1122, 0.7642], ["O", 0.0469, 0.037, 0.6684], ["O", 0.3012, 0.3412, 0.7628], ["O", 0.6629, 0.8722, 0.8566]]}, "definitions": "The barrier for holes is the channel's valence edge less the insulator's, and that for electrons is the insulator's conduction edge less the channel's. By our own rule, the glass's valence edge passes over one filled level for every 20 anions, which in oxides usually puts it 0.2 to 0.7 eV under the highest, and with nitrogen can put it further. Its conduction edge passes over up to as many empty levels that are spread over fewer than ten atoms.", "run_times": ["r²SCAN and HSE06 on the channel's crystal (4 atoms): 11 s on 16 vCPUs (Intel Xeon).", "melt, quench and vibrations of the glass with PET-MAD, 6 runs (118 atoms): 2,245 to 2,839 s each on 4 vCPUs (AMD EPYC).", "r²SCAN relaxation of the glass in the DFT code, 6 runs (118 atoms): 145 to 430 s each on 16 vCPUs (AMD EPYC, Intel Xeon).", "levels of the glass in the DFT code, once with HSE06 and twice with dielectric-dependent PBE0, 6 runs (118 atoms): 361 to 1,123 s each on 16 vCPUs (AMD EPYC, Intel Xeon).", "melt and quench of the insulator on the channel with PET-MAD, 10 runs (299 atoms): 792 to 2,206 s each on 16 vCPUs (AMD EPYC, Intel Xeon).", "r²SCAN relaxation of the stack in the DFT code, 10 runs (389 atoms): 479 to 1,383 s each on 16 vCPUs (AMD EPYC, Intel Xeon)."]}